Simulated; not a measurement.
{"fragment": "TiCl2", "formula": "TiCl2", "face": "TiN(100)", "about": "Part of a network of reactions for the thermal atomic layer deposition of TiN on itself. The slab was cut from the crystal at rev-vdW-DF2's lattice (a = 4.230 Å), and is 6.4 Å thick, with its lowest 50% of atoms held and N and Ti outermost. In rev-vdW-DF2 it had the lowest surface energy of 6 endings with the film's own formula, of 6 low-index faces that aren't polar, each in its smallest cell. In rev-vdW-DF2's tests of this slab with Cl, CO and an adatom, a finer k-mesh than the energies' moved an energy of adsorption by up to 0.03 eV (1.4%), a wider cell (where the site was the same) by 0.010 eV (0.5%), and more held layers by 0.12 eV (6.2%), where the percentages are of those energies' mean size. Its low work function can bring the program's warning of density in the vacuum, but 7.5 Å more vacuum moved the energies of NH₃, NH₂ and Br by under 0.001 eV (0.1% of their binding). Vibrations are taken on a rigid slab, so by the reduced mass the stretch of a bond to one of its N, other than H's, can be a quarter or more too low.", "method": "Plane-wave PAW DFT. rev-vdW-DF2 made the structures and vibrations, from starts that learned potentials proposed, and r²SCAN+rVV10, optB88-vdW and RPBE are single points on those structures. optB88-vdW is close kin to rev-vdW-DF2, so their agreement shows little, and RPBE has no dispersion, so it binds large fragments too weakly. A star marks what is adsorbed. Each fragment is alone in its cell on a clean face, where a film that grows is crowded and rough. Energies are electronic, with no zero-point energy unless they say so. The slab is Ti48N48, with its lowest 48 atoms held, in a cell of 1.07 nm² by 22.5 Å, with a dipole correction. Its k-mesh is 2×2 shifted for structures and 3×3 for energies, which are extrapolated from a Gaussian smearing of 0.2 eV. Each energy had a search for lower electronic states. rev-vdW-DF2's also tested for a magnet, and the other methods have spin only where it found one. Free molecules and solids were relaxed in rev-vdW-DF2 too, in cells and meshes of their own, and each method has one cutoff for them and the slab. Atoms count as bonded within 1.22 times the sum of their covalent radii plus 0.1 Å, and hollows of different stacking aren't told apart. Wavenumbers are with the slab held still, so by the reduced mass the stretch of a bond to one of its atoms is too low, by up to about half where that atom is much the lighter.", "search": "The learned potential PET-MAD relaxed 112 starts, which were made by docking it at random sites. It then tried 64 changes to the lowest. Another learned potential relaxed 144 more starts. DFT relaxed 2 of the proposed structures.", "known_errors": ["Against 9 binding energies of H, O and small molecules on Ru, Rh and Ir, derived from measurements, the mean absolute error was 0.33 eV (29% of the mean size) in rev-vdW-DF2, 0.49 (43%) in r²SCAN+rVV10, 0.33 (29%) in optB88-vdW and 0.29 (25%) in RPBE. In rev-vdW-DF2, all of them were too strong. RPBE's error is mostly that of NH₃ and two alkanes, which it binds too weakly or not at all. In rev-vdW-DF2, 7 differences between them of over 0.2 eV (0.61 on average) were 25% off, and 100% had the right sign. So rev-vdW-DF2 missed our pass mark (0.2 eV and 25%, with differences under 50% off and 85% right in sign). Trends between faces are barely tested. No measured case had a halogen, a precursor or a large ligand, or was on Mo or a compound.", "In all 26 whole reactions that were checked against tabulated enthalpies (of metal halides, carbonyls and RuO₄), all four methods put the way from the gaseous precursor to the film too far uphill, by a mean 1.6 to 1.9 eV a molecule (47% to 57% of the mean size). Their spread doesn't show this error, and how it's shared among the steps is unknown.", "A random 75 early fragments were searched again, about three times as hard and from another seed. In rev-vdW-DF2 that found a state over 0.1 eV lower (3% of a mean formation energy) in 6 of them, by at most 0.8 eV. The larger ones among them had had about 50 to 65 starts on PET-MAD, where later ones have 112."], "formation_energy_eV": {"reaction": "Ti(solid) + 2 HCl(g) → TiCl2* + H2(g)", "rev-vdW-DF2": -3.77, "r²SCAN+rVV10": -4.15, "optB88-vdW": -4.03, "RPBE": -2.83, "range": "1.32 eV, 36% of their mean size (0.38 eV without RPBE)", "signs": "agree"}, "in_rev-vdW-DF2": {"bonded": "Ti to 1 N and 4 Ti; Cl to 1 Ti (×2)", "bonds_to_the_slab_Å": {"Ti1–N(s)": [1.88], "Ti1–Ti(s)": [2.96, 2.96, 2.96, 2.96], "Cl2–Ti(s)": [2.64], "Cl3–Ti(s)": [2.64]}, "own_bonds_Å": {"Ti1–Cl2": 2.3, "Ti1–Cl3": 2.3}, "bader_charge_e": -0.17, "bader_charges_e": {"Ti1": 1.21, "Cl2": -0.69, "Cl3": -0.69}, "work_function_eV": {"clean": 3.17, "with_it": 3.85}, "d_band_centre_of_the_bonded_atoms_when_clean_eV": 0.79, "largest_move_of_a_slab_atom_Å": 0.13, "wavenumbers_cm-1": "71 81 96 116 142 149 261 368 415", "poses_and_their_eV_above_it_on_the_structures_mesh": [["Ti to 1 N and 4 Ti; Cl to 1 Ti (×2)", 0.0], ["Ti to 1 N and 4 Ti; Cl to 1 Ti (×2)", 0.61]], "structure_Å": "Ti1 0.00 0.00 1.90; Cl2 -0.43 2.16 2.57; Cl3 0.44 -2.15 2.57; Ti(s) 0.43 -2.17 -0.07; Ti(s) -0.43 2.16 -0.07; Ti(s) 2.16 0.44 -0.08; Ti(s) -2.16 -0.44 -0.08; N(s) 0.00 0.00 0.02"}, "run_times": ["a search for a fragment's poses with the learned potential PET-MAD (99 atoms): 642 s on 16 vCPUs (Intel Xeon).", "relaxations with a learned potential, and not DFT (99 atoms): 12 s on one shared H100.", "rev-vdW-DF2 relaxation of a slab, 3 runs (96 to 99 atoms): 72 to 207 s each on 16 vCPUs (AMD EPYC, Intel Xeon).", "rev-vdW-DF2 single point on a slab, with a search for lower electronic states, 3 runs (96 to 99 atoms): 50 to 509 s each on 16 vCPUs (AMD EPYC, Intel Xeon).", "r²SCAN+rVV10 single point on a slab, with a search for lower electronic states, 2 runs (96 to 99 atoms): 131 to 132 s each on 16 vCPUs (AMD EPYC).", "optB88-vdW single point on a slab, with a search for lower electronic states, 2 runs (96 to 99 atoms): 69 to 105 s each on 16 vCPUs (Intel Xeon).", "RPBE single point on a slab, with a search for lower electronic states, 2 runs (96 to 99 atoms): 47 to 162 s each on 16 vCPUs (Intel Xeon).", "rev-vdW-DF2 force constants of an adsorbate by finite differences in the DFT code (99 atoms): 323 s on 16 vCPUs (Intel Xeon)."]}